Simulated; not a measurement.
{"formula": "NpCoC2", "space_group": "Amm2", "property": "orbital make-up of the electronic states", "method": {"name": "r²SCAN, with Löwdin's projections of the states", "program": "our DFT code", "known_error": "In our tests on 61 crystals, our DFT code and VASP agreed within 0.05 eV on a centre and 1 point on a share nine times in ten, but another choice of orbitals often changes a share by 10 to 60% of itself, and typically moves a centre by 0.1 eV, or by 0.3 for an early metal's d and 0.7 for a metal's p."}, "notes": ["Our DFT code projects the states on free atoms' orbitals, made orthogonal by Löwdin's method, and our own script averages over energy, so counts and shares are approximate.", "A shell's centre is the mean energy of the middle 80% of its filled states, over all its element's atoms, and its marks are the means around their 10% and 90% points. Its count includes its share of the bonds, so a formally empty shell has one too.", "Energies are from the Fermi level, and states are counted down to −12 eV, or −17 for Np 6d and C 2p. A shell may have gaps between its marks, so its centre is a mean and needn't be a level. Weight in a distant band can pull a mark far out, and the centre too.", "In reality the 5f states of Np are much changed by spin–orbit coupling and by correlation, which are left out, so their figures are only a rough guide.", "Densities of states are of both spins, and are converged to about 5%, except beside narrow peaks and in dips. Those at the Fermi level are averaged over about 0.1 eV, so beside a steep edge they take in its tail.", "The rest of the states lies in shells that aren't named, such as most elements' outer s, or in no orbital, as between the atoms. Most metals' empty p shells aren't projected on, so their neighbours' counts and shares take in part of that weight.", "The d shell of Np is wide enough to take in part of the neighbours' states, so its weight in the filled states and at the Fermi level can be too high.", "The remaining notes are on the crystal's structure and ground state.", "A partly filled 5f shell has several states in r²SCAN, and a calculation can end in one that is up to 0.1 eV per atom above the lowest, with another gap and another ranking of the magnetic orders. In our tests, r²SCAN's volumes for metals with moments on uranium, plutonium or americium ran from 6% too small to 15% too large.", "The ground state's moments on neptunium are the spins alone, without the orbital moments that spin–orbit coupling brings. The real moments on neptunium, and their order, may be quite different, and in many such metals they vanish.", "DFT can miss strong correlation in the 5f bands of neptunium, so the real states at the Fermi level may be quite different.", "r²SCAN can give a metal moments that are too large, or that the real one lacks, and can choose the wrong order."], "caution": "The crystal's structure or ground state is in some doubt; see the notes after the results.", "structure": {"cell": {"a": 3.666, "b": 4.434, "c": 6.099}, "sites": [["Np", "2a", 0, 0, 0], ["Co", "2b", 0.5, 0, 0.3963], ["C", "4e", 0.5, 0.1571, 0.6973]], "relaxed_in": "r²SCAN", "starting_structure": "a calculated one, made by putting other elements into a structure from the Materials Project or the Crystallography Open Database and relaxing it with the learned potential PET-OMat"}, "values": {"filled_shells": {"Np 6d": {"electrons_per_atom": 2.2, "centre_eV": -3.99, "lower_mark_eV": -10.6, "upper_mark_eV": -0.9}, "Np 5f": {"electrons_per_atom": 4.1, "centre_eV": -0.77, "lower_mark_eV": -2.4, "upper_mark_eV": -0.2}, "Co 3d": {"electrons_per_atom": 7.7, "centre_eV": -1.97, "lower_mark_eV": -4.7, "upper_mark_eV": -0.6}, "C 2p": {"electrons_per_atom": 3.1, "centre_eV": -5.03, "lower_mark_eV": -9.8, "upper_mark_eV": -1.7}}, "states_at_the_fermi_level_per_eV_per_atom": 0.4, "mean_states_per_eV_per_atom_in_ranges_from_the_fermi_level": {"−1.5 to 0 eV": 1.26, "−0.3 to 0 eV": 0.85, "0 to 0.3 eV": 0.28, "0 to 1.5 eV": 0.76}, "shares_at_the_fermi_level_percent": {"Np 5f": 51, "Co 3d": 31, "C 2p": 8, "Np 6d": 6, "the rest": 3}, "states_at_the_fermi_level_per_eV_per_atom_of_its_element": {"Np 6d": 0.099, "Np 5f": 0.82, "Co 3d": 0.5, "C 2p": 0.065}}, "ground_state": {"method": "r²SCAN", "program": "our DFT code", "energy_above_hull_meV_per_atom": 0, "magnetic_order": "antiferromagnetic", "kind_of_order_is_decided_in_this_method": false}, "notes_on_the_results": {"notes": ["Within 1.5 eV of the Fermi level the density of states, per eV and atom and averaged over about 0.1 eV, is highest (2.11) at +1.40 eV. Within 1.5 eV of the Fermi level it is lowest (0.28) at +0.10 eV.", "The remaining notes are on the crystal's structure and ground state.", "Learned potentials relaxed some other structures of this formula and put them higher, and DFT didn't calculate them, so one may still be lower.", "The magnetic order is undecided, since the lowest states are too close to rank with confidence.", "Spin–orbit coupling takes the ground state's density of states at the Fermi level from 0.40 to 0.51 per eV per atom."]}, "run_times": {"this_property": ["Our DFT code, r²SCAN single point with density of states (8 atoms, 480 k-points, 2,970-point k-mesh for the density of states, spin-polarised): 2.9 min on 16 vCPUs (Intel Xeon)."]}}